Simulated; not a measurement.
{"formula": "Zr3BS2", "space_group": "C2/m", "property": "orbital make-up of the electronic states", "method": {"name": "r²SCAN, with Löwdin's projections of the states", "program": "our DFT code", "known_error": "In our tests on 61 crystals, our DFT code and VASP agreed within 0.05 eV on a centre and 1 point on a share nine times in ten, but another choice of orbitals often changes a share by 10 to 60% of itself, and typically moves a centre by 0.1 eV, or by 0.3 for an early metal's d and 0.7 for a metal's p."}, "notes": ["Our DFT code projects the states on free atoms' orbitals, made orthogonal by Löwdin's method, and our own script averages over energy, so counts and shares are approximate.", "A shell's centre is the mean energy of the middle 80% of its filled states, over all its element's atoms, and its marks are the means around their 10% and 90% points. Its count includes its share of the bonds, so a formally empty shell has one too.", "Energies are from the Fermi level, and states are counted down to −17 eV. A shell may have gaps between its marks, so its centre is a mean and needn't be a level. Weight in a distant band can pull a mark far out, and the centre too.", "Densities of states are of both spins, and are converged to about 5%, except beside narrow peaks and in dips. Those at the Fermi level are averaged over about 0.1 eV, so beside a steep edge they take in its tail.", "The rest of the states lies in shells that aren't named, such as most elements' outer s, or in no orbital, as between the atoms. Most metals' empty p shells aren't projected on, so their neighbours' counts and shares take in part of that weight."], "structure": {"cell": {"a": 6.266, "b": 10.831, "c": 6.408, "beta": 108.82}, "sites": [["Zr", "4i", 0.2915, 0, 0.7872], ["Zr", "8j", 0.2475, 0.3195, 0.7855], ["B", "4g", 0, 0.3325, 0], ["S", "2a", 0, 0, 0], ["S", "2d", 0, 0.5, 0.5], ["S", "4h", 0, 0.1614, 0.5]], "relaxed_in": "r²SCAN", "starting_structure": "a calculated one from the Alexandria database"}, "values": {"filled_shells": {"Zr 4d": {"electrons_per_atom": 3.0, "centre_eV": -3.31, "lower_mark_eV": -8.1, "upper_mark_eV": -0.5}, "B 2p": {"electrons_per_atom": 2.6, "centre_eV": -2.46, "lower_mark_eV": -3.8, "upper_mark_eV": -1.6}, "S 3p": {"electrons_per_atom": 4.6, "centre_eV": -5.52, "lower_mark_eV": -6.9, "upper_mark_eV": -3.8}}, "states_at_the_fermi_level_per_eV_per_atom": 0.25, "mean_states_per_eV_per_atom_in_ranges_from_the_fermi_level": {"−1.5 to 0 eV": 0.3, "−0.3 to 0 eV": 0.28, "0 to 0.3 eV": 0.27, "0 to 1.5 eV": 0.51}, "shares_at_the_fermi_level_percent": {"Zr 4d": 85, "S 3p": 6, "B 2p": 4, "the rest": 5}, "states_at_the_fermi_level_per_eV_per_atom_of_its_element": {"Zr 4d": 0.42, "B 2p": 0.063, "S 3p": 0.045}}, "ground_state": {"method": "r²SCAN", "program": "our DFT code", "energy_above_hull_meV_per_atom": 32, "magnetic_order": "none"}, "notes_on_the_results": {"notes": ["Within 1.5 eV of the Fermi level the density of states, per eV and atom and averaged over about 0.1 eV, is highest (0.79) at +1.40 eV. Within 1.5 eV of the Fermi level it is lowest (0.16) at the lower end of that range."]}, "run_times": {"this_property": ["Our DFT code, r²SCAN single point with density of states (12 atoms, 294 k-points, 1,859-point k-mesh for the density of states): 41 s on 16 vCPUs (AMD EPYC)."]}}